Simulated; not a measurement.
{"formula": "Rh2HfGa", "space_group": "Fm-3m", "property": "relaxed structure and formation energy", "method": {"name": "r²SCAN", "program": "dft", "known_error": "On alloys and other crystals with few anions or none in our tests, it missed measured formation enthalpies by 0.05 eV per atom and volumes by 1.5% on average. Its competing phases and elements may have used any of our builds. Put on one zero, their energies agreed within 0.13 meV per atom in nine of ten, but about one magnetic run in fifty ended in another state."}, "notes": ["A learned potential took the relaxation's first steps, and DFT finished it. No distortion of lower symmetry was looked for, except any that an order of spins or orbitals brings, so the crystal may be unstable against one.", "The values with spin–orbit coupling rest on a further run, with no atom moved and the spins started along c. All the others leave it out.", "The hull is built from a list of measured and predicted phases of these elements, in the same method. Most of those were relaxed by a learned potential and then loosely by DFT, which in a few left the potential's cell as it was.", "In our tests the cohesive energies of 22 transition metals missed by 0.4 eV per atom on average, and a compound carries its elements' errors in proportion.", "The states at the Fermi level are averaged over about 0.1 eV.", "The formation energy is relative to fcc Rh, hcp Hf and α-Ga.", "The relaxed crystal is itself among the listed phases, one from the Materials Project."], "caution": "Some of these results are doubtful; see the notes after them.", "structure": {"cell": {"a": 6.26}, "sites": [["Rh", "8c", 0.25, 0.25, 0.25], ["Hf", "4a", 0, 0, 0], ["Ga", "4b", 0.5, 0.5, 0.5]], "relaxed_in": "r²SCAN", "before_relaxation": {"source": "a calculated one from the Materials Project", "space_group": "Fm-3m", "cell": {"a": 6.253}, "sites": [["Rh", "8c", 0.25, 0.25, 0.25], ["Hf", "4a", 0, 0, 0], ["Ga", "4b", 0.5, 0.5, 0.5]]}}, "values": {"formation_energy_eV_per_atom": -0.94, "energy_above_hull_meV_per_atom": 39, "cohesive_energy_eV_per_atom": 5.96, "band_gap_eV": 0.0, "states_at_fermi_level_per_eV_per_atom": 0.69, "unenhanced_sommerfeld_coefficient_mJ_per_K2_per_mol_of_atoms": 1.64, "density_g_per_cm3": 12.3, "volume_Å3_per_atom": 15.33, "magnetic_order": "ferromagnetic", "kind_of_order_is_decided_in_this_method": false, "net_moment_μB_per_formula_unit": 0.41, "formation_energy_with_spin_orbit_eV_per_atom": -0.943, "band_gap_with_spin_orbit_eV": 0.0, "states_at_fermi_level_with_spin_orbit_per_eV_per_atom": 0.83, "dimensions_of_bonding": 3, "is_polar": false, "nearest_neighbours_Å": {"Rh–Ga": 2.71, "Rh–Hf": 2.71}, "neighbours": {"Rh": "4 Ga at 2.71 Å, 4 Hf at 2.71 Å and 6 Rh at 3.13 Å", "Hf": "8 Rh at 2.71 Å and 6 Ga at 3.13 Å", "Ga": "8 Rh at 2.71 Å and 6 Hf at 3.13 Å"}, "lowest_mixture_of_other_formulas": [{"formula": "Hf2Rh5Ga", "space_group": "Pbam", "share_of_atoms": 0.444, "formation_energy_eV_per_atom": -0.946, "structure_is_from": "Alexandria"}, {"formula": "HfRhGa", "space_group": "P-62m", "share_of_atoms": 0.333, "formation_energy_eV_per_atom": -0.873, "structure_is_from": "the Materials Project"}, {"formula": "HfRh4Ga3", "space_group": "P4/mmm", "share_of_atoms": 0.222, "formation_energy_eV_per_atom": -0.851, "structure_is_from": "Alexandria"}], "energy_above_that_mixture_meV_per_atom": -39}, "notes_on_the_results": {"notes": ["The crystal lies 39 meV per atom above another structure of this formula, one from OQMD in space group I4/mmm. That structure has a formation energy of −0.979 eV per atom and 15.3 Å³ per atom, and is listed with 4 atoms in its primitive cell. On its own mesh of k-points, that structure's gap is zero in r²SCAN.", "The magnetic order is undecided, since the lowest states are too close to rank with confidence. DFT often gives a metal weak moments that the real one lacks, so this one's may not be real.", "Spin–orbit coupling takes its largest spin moment from 0.18 to 0.04 μB."]}, "run_times": {"relaxation_and_ground_state": ["The learned potential PET-MAD, first guess at the structure, which DFT may not use (4 atoms): 9 s on 4 vCPUs (AMD EPYC).", "r²SCAN single point, 8 runs: from 7 s (4 atoms, 8×8×8 k-mesh, light settings) to 64 s (8 atoms, 256 k-points, spin-polarised, light settings) on 4 vCPUs (Intel Xeon), summing to 4.0 min.", "r²SCAN relaxation, 2 runs (4 atoms): 19 s (15×15×15 k-mesh, 4 steps) and 21 s (9×9×9 k-mesh, spin-polarised, 5 steps) on 4 vCPUs (Intel Xeon).", "r²SCAN relaxation (4 atoms, 15×15×15 k-mesh, spin-polarised, 4 steps): 14 s on 16 vCPUs (Intel Xeon).", "r²SCAN single point with band energies (4 atoms, 15×15×15 k-mesh, bands at 132 k-points, spin-polarised): 36 s on 4 vCPUs (Intel Xeon).", "r²SCAN single point with density of states (4 atoms, 13×13×13 k-mesh, spin-polarised): 31 s on 4 vCPUs (Intel Xeon).", "r²SCAN+SOC single point with density of states (4 atoms, 13×13×13 k-mesh): 65 s on 16 vCPUs (Intel Xeon).", "Together these used 45 vCPU-minutes."]}}